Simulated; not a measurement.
{"formula": "KLiBaF4", "space_group": "Cmcm", "property": "Bader charges", "method": {"name": "r²SCAN, with Bader's analysis of the density", "program": "our DFT code", "known_error": "In our tests on over 100 crystals, our DFT code's and VASP's mean charges of an element differed by 0.01 e in the median, and by about 0.3 e at most, in perchlorates, where our DFT code's match a calculation with all the electrons."}, "notes": ["A Bader charge is not an oxidation state: in a salt it's usually smaller, and in an alloy it also counts how the atoms share the space.", "Our own script averages the atoms' charges, and gives any maximum of the density on a bond between two like atoms of a non-metal or metalloid to those atoms.", "The remaining notes are on the crystal's structure and ground state.", "The gap of a halide in r²SCAN is typically 25 to 35% too narrow, by our tests."], "structure": {"cell": {"a": 5.518, "b": 13.799, "c": 5.479}, "sites": [["K", "4c", 0, 0.1094, 0.25], ["Li", "4c", 0, 0.7625, 0.25], ["Ba", "4c", 0, 0.3816, 0.25], ["F", "4c", 0, 0.5727, 0.25], ["F", "4c", 0, 0.9112, 0.25], ["F", "8d", 0.25, 0.25, 0]], "relaxed_in": "r²SCAN", "starting_structure": "a calculated one from the Alexandria database"}, "values": {"mean_charges_e": {"K": 0.88, "Li": 0.91, "Ba": 1.7, "F": -0.87}, "mean_basin_volumes_Å3": {"K": 18.0, "Li": 2.9, "Ba": 23.2, "F": 15.1}}, "ground_state": {"method": "r²SCAN", "program": "our DFT code", "energy_above_hull_meV_per_atom": 16, "magnetic_order": "none"}, "run_times": {"this_property": ["Our DFT code, r²SCAN single point with Bader charges (14 atoms, 200 k-points): 24 s on 4 vCPUs (Intel Xeon)."]}}